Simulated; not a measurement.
{"formula": "Y2Co3Ge", "space_group": "P6_3/mmc", "property": "orbital make-up of the electronic states", "method": {"name": "r²SCAN, with Löwdin's projections of the states", "program": "our DFT code", "known_error": "In our tests on 61 crystals, our DFT code and VASP agreed within 0.05 eV on a centre and 1 point on a share nine times in ten, but another choice of orbitals often changes a share by 10 to 60% of itself, and typically moves a centre by 0.1 eV, or by 0.3 for an early metal's d and 0.7 for a metal's p."}, "notes": ["Our DFT code projects the states on free atoms' orbitals, made orthogonal by Löwdin's method, and our own script averages over energy, so counts and shares are approximate.", "A shell's centre is the mean energy of the middle 80% of its filled states, over all its element's atoms, and its marks are the means around their 10% and 90% points. Its count includes its share of the bonds, so a formally empty shell has one too.", "Energies are from the Fermi level, and states are counted down to −12 eV, or −17 for Y 4d, Ge 4s and Ge 4p. A shell may have gaps between its marks, so its centre is a mean and needn't be a level. Weight in a distant band can pull a mark far out, and the centre too.", "Densities of states are of both spins, and are converged to about 5%, except beside narrow peaks and in dips. Those at the Fermi level are averaged over about 0.1 eV, so beside a steep edge they take in its tail.", "The rest of the states lies in shells that aren't named, such as most elements' outer s, or in no orbital, as between the atoms. Most metals' empty p shells aren't projected on, so their neighbours' counts and shares take in part of that weight.", "The d shell of Y is wide enough to take in part of the neighbours' states, so its weight in the filled states and at the Fermi level can be too high.", "The remaining notes are on the crystal's structure and ground state.", "r²SCAN puts the magnetic metals Cr, Fe and Co too low in energy beside many of their compounds, so one that has been made can seem unstable, most of all where that element is among its competing phases.", "r²SCAN can give a metal moments that are too large, or that the real one lacks, and can choose the wrong order."], "structure": {"cell": {"a": 5.149, "c": 8.592}, "sites": [["Y", "4f", "1/3", "2/3", 0.0694], ["Co", "6h", 0.8252, 0.6504, 0.25], ["Ge", "2a", 0, 0, 0]], "relaxed_in": "r²SCAN", "starting_structure": "a calculated one from the Alexandria database"}, "values": {"filled_shells": {"Y 4d": {"electrons_per_atom": 2.3, "centre_eV": -2.51, "lower_mark_eV": -5.8, "upper_mark_eV": -0.7}, "Co 3d": {"electrons_per_atom": 7.8, "centre_eV": -2.49, "lower_mark_eV": -3.9, "upper_mark_eV": -1.0}, "Ge 4s": {"electrons_per_atom": 1.4, "centre_eV": -9.28, "lower_mark_eV": -10.0, "upper_mark_eV": -4.9}, "Ge 4p": {"electrons_per_atom": 3.3, "centre_eV": -3.22, "lower_mark_eV": -5.5, "upper_mark_eV": -0.9}}, "states_at_the_fermi_level_per_eV_per_atom": 0.47, "mean_states_per_eV_per_atom_in_ranges_from_the_fermi_level": {"−1.5 to 0 eV": 0.81, "−0.3 to 0 eV": 0.51, "0 to 0.3 eV": 0.55, "0 to 1.5 eV": 0.98}, "shares_at_the_fermi_level_percent": {"Co 3d": 46, "Y 4d": 32, "Ge 4p": 7, "Ge 4s": 1, "the rest": 14}, "states_at_the_fermi_level_per_eV_per_atom_of_its_element": {"Y 4d": 0.46, "Co 3d": 0.44, "Ge 4s": 0.021, "Ge 4p": 0.2}}, "ground_state": {"method": "r²SCAN", "program": "our DFT code", "energy_above_hull_meV_per_atom": 129, "magnetic_order": "ferromagnetic"}, "notes_on_the_results": {"notes": ["Within 1.5 eV of the Fermi level the density of states, per eV and atom and averaged over about 0.1 eV, is highest (1.58) at +0.95 eV. Within 1.5 eV of the Fermi level it is lowest (0.33) at −0.35 eV."]}, "run_times": {"this_property": ["Our DFT code, r²SCAN single point with density of states (12 atoms, 256 k-points, 1,800-point k-mesh for the density of states, spin-polarised): 30 s on 16 vCPUs (AMD EPYC)."]}}